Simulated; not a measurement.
{"formula": "YInCl4", "space_group": "C2/c", "property": "spin–orbit splittings at the band edges", "method": {"name": "r²SCAN with spin–orbit coupling", "program": "dft", "known_error": "In our tests on 11 semiconductors with no atom heavier than tellurium, r²SCAN's split-off energies were typically 5% under the measured ones (in Carrier and Wei, arXiv:cond-mat/0403409), while its gaps are usually too narrow, and its spin splittings have had only one test against measurement (Sakano et al., arXiv:1205.3005)."}, "notes": ["The bands, and so the gap, were made self-consistent with spin–orbit coupling, with no atom moved.", "The crystal has an inversion, which with time reversal keeps every level twofold, so no band's spins are split.", "Coordinates of k are in the reciprocal axes of the conventional cell.", "The remaining notes are on the crystal's structure and ground state.", "The gap of a halide in r²SCAN+rVV10 is typically 25 to 35% too narrow, by our tests."], "structure": {"cell": {"a": 15.948, "b": 6.421, "c": 7.082, "beta": 106.46}, "sites": [["Y", "4c", 0.25, 0.25, 0], ["In", "4e", 0, 0.2674, 0.25], ["Cl", "8f", 0.0962, 0.0941, 0.9604], ["Cl", "8f", 0.1906, 0.4141, 0.6417]], "relaxed_in": "r²SCAN+rVV10", "starting_structure": "a calculated one from the Alexandria database"}, "values": {"r²SCAN_gap_without_the_coupling_eV": 3.52, "r²SCAN_gap_with_the_coupling_eV": 3.51, "valence_top_at": "Γ", "conduction_bottom_at": "zone-boundary point k = (0.5, 0.5, −0.5)", "valence_spin_splitting_meV": 0, "valence_spin_splitting_coefficient_α_eV_Å": 0, "conduction_spin_splitting_meV": 0, "conduction_spin_splitting_coefficient_α_eV_Å": 0}, "ground_state": {"method": "r²SCAN+rVV10", "program": "dft", "energy_above_hull_meV_per_atom": 25, "magnetic_order": "none"}, "notes_on_the_results": {"notes": ["Without the coupling, neither edge is a threefold level that lies clear of the other bands, so no split-off energy is given."]}, "run_times": {"this_property": ["r²SCAN single point, 2 runs (12 atoms): 12 s (36 k-points) and 23 s (120 k-points) on 4 vCPUs (Intel Xeon).", "r²SCAN single point with band energies (12 atoms, 36 k-points, bands at 85 k-points): 6 s on 16 vCPUs (AMD EPYC).", "r²SCAN single point with band energies (12 atoms, 36 k-points, bands at 27 k-points): 24 s on 4 vCPUs (Intel Xeon).", "r²SCAN+SOC single point with band energies (12 atoms, 36 k-points, with a search for the band edges over many further k-points): 21 s on 16 vCPUs (Intel Xeon).", "Together these used 11 vCPU-minutes."]}}